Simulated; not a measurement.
{"formula": "WSe2", "space_group": "P6_3mc", "property": "Seebeck coefficient against doping and temperature", "of": {"carriers": "holes"}, "method": {"name": "Boltzmann equation at a constant relaxation time, on r²SCAN's bands with spin–orbit coupling and without rVV10", "program": "The DFT code and BoltzTraP2 26.3.1", "known_error": "In our only tests with gaps over 1 eV in r²SCAN, on three oxides and TiCoSb, whose gaps reach 2.2 eV, it fell short of all 14 measured coefficients, typically by a third. Our checks add no k-points between the lines that a note describes, so a value can occasionally be off by several times what they show, above all where many bands cross near an edge, as in a supercell."}, "notes": ["Each mass is that of one parabolic band with as many holes and the same conductivity or Seebeck coefficient. Those are of the holes alone, and count the undoped crystal's own among them.", "The values without an axis are for grains of all orientations side by side.", "While one sign of carrier conducts, the coefficient depends on how the relaxation time changes with energy, and not on its length. The second set of values has scattering in proportion to the density of states, which in doped crystals missed measurements by more, nearly always falling short, and sometimes had the wrong sign.", "Doping only moves the Fermi level in the static crystal's bands, which is crude at 10²¹ per cm³. Phonon drag and polarons are left out, and whether the crystal can be so doped or so heated isn't calculated.", "The remaining notes are on the crystal's structure and ground state.", "The gap in r²SCAN+rVV10 is typically 20 to 30% too narrow, by our tests."], "caution": "Some of these results are doubtful; see the notes after them.", "values": {"net_doping_per_cm3": [1e+18, 1e+19, 1e+20, 1e+21], "seebeck_coefficient_microvolt_per_K": {"300 K": [482, 288, 138, 37], "600 K": [606, 409, 226, 74], "900 K": [614, 469, 276, 106]}, "seebeck_coefficient_with_scattering_by_density_of_states_microvolt_per_K": {"300 K": [419, 226, 65, 22], "600 K": [518, 322, 146, 43], "900 K": [565, 388, 202, 61]}, "seebeck_coefficient_by_axis_microvolt_per_K": {"a": {"300 K": [488, 295, 148, 38], "600 K": [618, 422, 237, 74], "900 K": [620, 478, 284, 106]}, "c": {"300 K": [null, null, null, null], "600 K": [null, null, null, null], "900 K": [null, null, null, null]}}, "conductivity_over_relaxation_time_1e18_per_ohm_m_s": {"300 K": [0.034, 0.34, 3.4, 32], "600 K": [0.034, 0.34, 3.4, 31], "900 K": [0.035, 0.33, 3.3, 29]}, "conductivity_over_relaxation_time_by_axis_1e18_per_ohm_m_s": {"a": {"300 K": [0.036, 0.36, 3.8, 42], "600 K": [0.039, 0.39, 4.1, 41], "900 K": [0.043, 0.4, 4.0, 38]}, "c": {"300 K": [null, null, null, null], "600 K": [null, null, null, null], "900 K": [null, null, null, null]}}, "undoped_seebeck_coefficient_microvolt_per_K": {"600 K": null, "900 K": null}, "undoped_seebeck_coefficient_with_scattering_by_density_of_states_microvolt_per_K": {"600 K": 464, "900 K": 318}, "undoped_seebeck_coefficient_by_axis_microvolt_per_K": {"a": {"600 K": null, "900 K": null}, "c": {"600 K": null, "900 K": null}}, "undoped_conductivity_over_relaxation_time_1e18_per_ohm_m_s": {"600 K": 0.00016, "900 K": 0.012}, "undoped_conductivity_over_relaxation_time_by_axis_1e18_per_ohm_m_s": {"a": {"600 K": 0.0002, "900 K": 0.015}, "c": {"600 K": null, "900 K": null}}, "undoped_carriers_of_each_sign_per_cm3": {"600 K": 2400000000000000.0, "900 K": 1.8e+17}, "fermi_level_below_the_valence_band_top_eV": {"300 K": [-0.08, -0.01, 0.08, 0.29], "600 K": [-0.22, -0.09, 0.04, 0.28], "900 K": [-0.38, -0.2, -0.01, 0.26]}, "conductivity_mass_in_electron_masses": {"300 K": [0.83, 0.83, 0.82, 0.89], "600 K": [0.82, 0.82, 0.82, 0.91], "900 K": [0.85, 0.85, 0.86, 0.96]}, "seebeck_mass_in_electron_masses": {"300 K": [0.91, 0.93, 1.2, 1.2], "600 K": [1.2, 1.2, 1.3, 1.3], "900 K": [1.3, 1.3, 1.3, 1.3]}, "highest_power_factor_over_relaxation_time_1e10_W_per_m_K2_s": {"300 K": 9.0, "600 K": 23, "900 K": 37}, "doping_at_that_power_factor_per_cm3": {"300 K": 3e+20, "600 K": 4e+20, "900 K": 5e+20}, "seebeck_coefficient_at_that_power_factor_microvolt_per_K": {"300 K": 95, "600 K": 138, "900 K": 153}, "with_a_coefficient_of_at_least_100_microvolt_per_K": {"highest_power_factor_over_relaxation_time_1e10_W_per_m_K2_s": {"300 K": 8.9}, "doping_at_that_power_factor_per_cm3": {"300 K": 3e+20}, "seebeck_coefficient_at_that_power_factor_microvolt_per_K": {"300 K": 100}}, "gap_of_these_bands_eV": 1.12}, "structure": {"cell": {"a": 3.303, "c": 26.5}, "sites": [["W", "2b", "1/3", "2/3", 0], ["W", "2b", "1/3", "2/3", 0.2517], ["Se", "2a", 0, 0, 0.0628], ["Se", "2a", 0, 0, 0.4372], ["Se", "2b", "1/3", "2/3", 0.6889], ["Se", "2b", "1/3", "2/3", 0.8145]], "relaxed_in": "r²SCAN+rVV10", "starting_structure": "a calculated one from the Open Quantum Materials Database"}, "ground_state": {"method": "r²SCAN+rVV10", "program": "dft", "energy_above_hull_meV_per_atom": 5, "magnetic_order": "none"}, "notes_on_the_results": {"notes": ["The undoped crystal's own electrons and holes change the coefficient by 10 μV/K or more up to 10¹⁸ per cm³ at 900 K, and the second set's often at heavier doping and lower temperature too. Those values hang on the gap, and on giving electrons and holes the same relaxation time. r²SCAN usually makes a gap too narrow. HSE06 gives these bands a gap of 1.46 eV.", "The bands have a gap of 1.12 eV, against a gap of 1.21 eV without spin–orbit coupling.", "The sums count the calculated bands' states within 1.2 eV of the band edges, with BoltzTraP2's limit on the Fermi function's argument (fd._FD_XMAX) set to 60. For the second set, our script finds the mean squared velocity at each energy in bins of 0.005 meV, on up to eight randomly shifted k-meshes.", "BoltzTraP2 interpolated the bands from 236 k-points that symmetry leaves distinct, and misses further points near the edges by about 3 meV. The crystal's lattice planes lie up to 26.5 Å apart, so each k-point near a band edge was put on a line of 16 across the zone, at right angles to those planes. As a check, the sums were repeated with lines of half as many, and with a Fourier series that is smoother from one line to the next, each time with other random shifts. That changes the given tables of Seebeck coefficients and conductivities by 5% or less, with a coefficient's size taken as at least 86 μV/K and at most 500. Any that it changes by over 5%, or doesn't give, is null, as is an axis's coefficient wherever its conductivity is. So is any mass or power factor that rests on one, or itself changes by over 10%, or whose best doping isn't settled.", "The undoped values hang on the gap, and the coefficient above all on the assumption that electrons and holes have the same relaxation time. At 600 K they hold only for a perfect crystal, since a real one's defects can outnumber so few carriers. At 300 K so few carriers cross the gap that they aren't given.", "The highest power factor is sought among the dopings of 10¹⁷ to 10²¹ per cm³ that give the coefficient the carriers' own sign, and leave the Fermi level within 0.5 eV of the gap. At 300 K its coefficient is under 100 μV/K in size, so the carriers' own conduction of heat would leave a poor thermoelectric.", "The remaining notes are on the crystal's structure and ground state.", "The crystal lies 5 meV per atom above another structure of this formula, a measured one (COD 9012193) in space group P6_3/mmc."]}, "run_times": {"this_property": ["r²SCAN single point, 2 runs (12 atoms): 11 s (49 k-points) and 26 s (242 k-points) on 4 vCPUs (AMD EPYC).", "r²SCAN single point with band energies, 2 runs (12 atoms, 49 k-points): 17 s (bands at 18 k-points) and 21 s (bands at 47 k-points) on 4 vCPUs (AMD EPYC).", "r²SCAN+SOC single point with band energies, 3 runs (12 atoms, 49 k-points): from 13 s (bands at 10 k-points) to 46 s (bands at 64 k-points) on 16 vCPUs (AMD EPYC), summing to 83 s.", "r²SCAN+SOC single point with band energies (12 atoms, 49 k-points, bands at 176 k-points): 2.1 min on 16 vCPUs (Intel Xeon).", "BoltzTraP2, band interpolation and Boltzmann transport, 3 runs (12 atoms, 26 bands): from 49 s (132 irreducible k-points) to 1.9 min (236 irreducible k-points) on 4 vCPUs (Intel Xeon), summing to 4.5 min.", "Together these used 78 vCPU-minutes."]}}